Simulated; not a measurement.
{"guest": "Ti", "face": "Pt(111)", "about": "Ti in place of Pt, from the face inwards. That bears on whether it gathers at the face of a growing film of Pt, or is buried in it.", "method": "Plane-wave PAW DFT in VASP 6.6.1, with its usual datasets at 450 eV. rev-vdW-DF2 made the structures, from the proposals of the learned potential PET-MAD. RPBE, BEEF-vdW and r²SCAN+rVV10 are single points on those, with all lengths scaled to each one's own lattice. The face is an ideal one, in a small cell with no other defect, and energies are electronic unless they say otherwise. The slab is Pt42, 11.4 Å thick with its lowest 14 atoms held, in a cell of 0.47 nm² by 24.9 Å. Its k-mesh is 3×3 for structures and 5×5 for energies, which are extrapolated from a Gaussian smearing of 0.2 eV, and have a dipole correction. The slab's runs have no spin, and each state was tested for a magnet from one start in rev-vdW-DF2. Against rev-vdW-DF2's, lengths are +1.0% in RPBE, +1.1% in BEEF-vdW, -0.4% in r²SCAN+rVV10. The guest is counted from solid Ti, and the atom that it replaces from solid Pt.", "search": "One Pt atom was replaced in each of 3 of its planes. At each site, PET-MAD relaxed 32 starts up to 1.5 Å off the site, and DFT the lowest one or two that stayed within 2.4 Å of it and left the other atoms on theirs. Any structure in which whole planes of the film had slid was set aside, even if lower, since these values are for the unfaulted film. The guest may be lower between the atoms, on top of the face, or where a neighbour has filled the site, none of which is sought here, and nor is any barrier.", "known_errors": ["Our check against measurements, mostly quoted ones, had only lone atoms in pure metals, with no halogen and only two on a lattice site. It added the interstitials' zero-point energies. For the deepest H's energy against the enthalpy of solution in the bulk, in 14 cases (H), rev-vdW-DF2 was off by a mean 0.11 eV (24% of their mean size), and by 21% in the changes between them, which met our mark. The first figure is 42% in RPBE, 52% in BEEF-vdW and 23% in r²SCAN+rVV10. For the face's state against the deepest, beside the enthalpy of segregation, in 15 cases (C, S, Si and H), rev-vdW-DF2 was off by a mean 0.29 eV (23% of their mean size), and by 56% in the changes between them, which missed our mark. The first figure is 25% in RPBE, 25% in BEEF-vdW and 30% in r²SCAN+rVV10. Those on a lattice site were off by 0.70 eV (50%) and 0.75 eV (79%), against measurements that we had marked beforehand as weak.", "In random samples, the differences between a case's states and tops moved by a mean 0.01 eV (1% of their mean size) and at most 0.10 eV, in 174 cases, with two more k-points each way in rev-vdW-DF2. Lone atoms' formation energies then moved by a mean 0.01 eV (1% of their mean size) and at most 0.14 eV, in 171 cases. The Bader charges' grid wasn't tested.", "Our DFT code, a second code with its own datasets, differed on the energies between states and tops by a mean 0.02 eV (1% of their mean size) and at most 0.14 eV, in 122 cases, and in r²SCAN+rVV10 by a mean 0.02 eV (1% of their mean size) and at most 0.15 eV, in 122 cases. It didn't repeat the formation energies.", "On lattice sites, a larger slab moved those differences in rev-vdW-DF2 by a mean 0.11 eV (13% of their mean size) and at most 0.53 eV, in 18 cases, and the formation energies by a mean 0.09 eV (5% of their mean size) and at most 0.59 eV, in 20 cases.", "Between the atoms, a larger slab moved those differences in rev-vdW-DF2 by a mean 0.08 eV (4% of their mean size) and at most 0.37 eV, in 9 cases, and the formation energies by a mean 0.05 eV (4% of their mean size) and at most 0.20 eV, in 9 cases.", "With three times the starts, on the same potential, 1 of 119 states and 1 of 15 tops were new or over 0.05 eV lower."], "sites": [{"site_under_the_outermost_atoms_Å": 0.0, "the_guest_lies": "in the site", "formation_energy_eV": {"rev-vdW-DF2": -3.12, "RPBE": -2.95, "BEEF-vdW": -2.93, "r²SCAN+rVV10": -3.32, "range": "0.39 eV, 13% of their mean size", "signs": "agree"}, "energy_over_that_at_4.6_Å_eV": {"rev-vdW-DF2": 0.88, "RPBE": 0.95, "BEEF-vdW": 0.89, "r²SCAN+rVV10": 0.97, "range": "0.09 eV, 10% of their mean size", "signs": "agree"}, "in_rev-vdW-DF2": {"move_off_the_site_Å": 0.13, "height_over_the_clean_face's_outermost_atoms_Å": -0.13, "nearest_neighbours_Å": {"Pt": [2.64, 2.64, 2.64, 2.76, 2.76, 2.77, 2.77, 2.77, 2.78]}, "bader_charge_e": 1.52, "largest_move_of_a_film_atom_Å": 0.07, "it_and_its_neighbours_Å": "Ti 0.00 0.00 -0.13; Pt 0.52 -1.51 -2.24; Pt -1.56 0.31 -2.24; Pt 1.05 1.20 -2.24; Pt -2.62 -0.87 0.01; Pt 2.07 -1.83 0.01; Pt 0.55 2.71 0.01; Pt -0.57 -2.71 0.00; Pt -2.06 1.85 0.00; Pt 2.64 0.86 0.00"}}, {"site_under_the_outermost_atoms_Å": 2.3, "the_guest_lies": "in the site", "formation_energy_eV": {"rev-vdW-DF2": -4.23, "RPBE": -4.13, "BEEF-vdW": -4.03, "r²SCAN+rVV10": -4.54, "range": "0.51 eV, 12% of their mean size", "signs": "agree"}, "energy_over_that_at_4.6_Å_eV": {"rev-vdW-DF2": -0.24, "RPBE": -0.23, "BEEF-vdW": -0.22, "r²SCAN+rVV10": -0.24, "range": "0.02 eV, 9% of their mean size", "signs": "agree"}, "in_rev-vdW-DF2": {"move_off_the_site_Å": 0.1, "height_over_the_clean_face's_outermost_atoms_Å": -2.2, "nearest_neighbours_Å": {"Pt": [2.69, 2.69, 2.7, 2.75, 2.75, 2.75, 2.77, 2.77, 2.77, 2.82, 2.82, 2.82]}, "bader_charge_e": 1.58, "largest_move_of_a_film_atom_Å": 0.09, "it_and_its_neighbours_Å": "Ti 0.00 0.00 -2.20; Pt -1.04 -1.20 -0.02; Pt 1.56 -0.31 -0.02; Pt -0.51 1.50 -0.02; Pt -2.61 -0.87 -2.32; Pt 2.06 -1.82 -2.32; Pt 0.55 2.69 -2.32; Pt -2.06 1.85 -2.31; Pt -0.57 -2.71 -2.32; Pt 2.63 0.86 -2.32; Pt -1.55 0.31 -4.53; Pt 0.51 -1.50 -4.53; Pt 1.05 1.19 -4.53"}}, {"site_under_the_outermost_atoms_Å": 4.6, "the_guest_lies": "in the site", "formation_energy_eV": {"rev-vdW-DF2": -4.0, "RPBE": -3.9, "BEEF-vdW": -3.82, "r²SCAN+rVV10": -4.29, "range": "0.47 eV, 12% of their mean size", "signs": "agree"}, "in_rev-vdW-DF2": {"move_off_the_site_Å": 0.02, "height_over_the_clean_face's_outermost_atoms_Å": -4.56, "nearest_neighbours_Å": {"Pt": [2.71, 2.71, 2.71, 2.76, 2.76, 2.76, 2.76, 2.76, 2.76, 2.76, 2.76, 2.76]}, "bader_charge_e": 1.55, "largest_move_of_a_film_atom_Å": 0.07, "it_and_its_neighbours_Å": "Ti 0.00 0.00 -4.56; Pt -0.51 1.51 -2.37; Pt -1.05 -1.20 -2.37; Pt 1.57 -0.31 -2.37; Pt 2.62 0.88 -4.59; Pt -2.07 1.83 -4.59; Pt -0.55 -2.70 -4.59; Pt 0.51 -1.50 -6.82; Pt 1.04 1.19 -6.82; Pt -1.55 0.31 -6.82; Pt 0.55 2.71 -4.59; Pt 2.07 -1.83 -4.59; Pt -2.62 -0.88 -4.59"}}], "run_times": ["rev-vdW-DF2 single points on a crystal at several volumes in VASP, 2 runs (1 to 2 atoms): 353 to 539 s each on 16 vCPUs (AMD EPYC, Intel Xeon).", "RPBE single points on a crystal at several volumes in VASP, 2 runs (1 to 2 atoms): 21 to 63 s each on 16 vCPUs (AMD EPYC).", "BEEF-vdW single points on a crystal at several volumes in VASP, 2 runs (1 to 2 atoms): 467 to 542 s each on 16 vCPUs (AMD EPYC).", "r²SCAN+rVV10 single points on a crystal at several volumes in VASP, 2 runs (1 to 2 atoms): 132 to 160 s each on 16 vCPUs (AMD EPYC).", "a search with the learned potential PET-MAD, 4 runs (42 atoms): 36 to 68 s each on 16 vCPUs (AMD EPYC, Intel Xeon).", "rev-vdW-DF2 relaxation of a slab in VASP, with the learned potential PET-MAD choosing the steps, 5 runs (42 atoms): 363 to 549 s each on 16 vCPUs (AMD EPYC, Intel Xeon).", "rev-vdW-DF2 single point on a slab in VASP, with Bader's charges by critic2, 4 runs (42 atoms): 203 to 493 s each on 16 vCPUs (AMD EPYC, Intel Xeon).", "RPBE, BEEF-vdW and r²SCAN+rVV10 single points on a slab in VASP, 4 runs (42 atoms): 2,076 to 2,639 s each on 16 vCPUs (AMD EPYC, Intel Xeon).", "rev-vdW-DF2 test for spin in VASP, 4 runs (42 atoms): 726 to 1,914 s each on 16 vCPUs (AMD EPYC, Intel Xeon)."]}